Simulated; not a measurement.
{"formula": "MgHgBr2", "space_group": "R-3m", "property": "effective masses", "method": {"name": "r²SCAN+rVV10 without spin–orbit coupling or phonons, as the bare bands' conductivity masses, averaged over each edge's carriers at 300 K", "program": "The DFT code and BoltzTraP2 26.3.1", "known_error": "In our tests against HSE06 with spin–orbit coupling, r²SCAN's mean masses were 8% off for the electrons of 12 semiconductors and 13% off for the holes of nine, which were mostly too light."}, "notes": ["A carrier's mass is the harmonic mean over directions.", "The distance to the next band is the least at one k-point, among the states within 0.1 eV of the edge.", "Spin–orbit coupling on its heavy atoms can change the masses markedly.", "Values are capped at 50 mₑ. A heavier mass is only rough, and the interpolation's noise can make it far too light.", "Coordinates of k are in the reciprocal axes of the conventional cell.", "The remaining notes are on the crystal's structure and ground state.", "The gap of a halide in r²SCAN+rVV10 is typically 25 to 35% too narrow, by our tests.", "With spin–orbit coupling a gap in r²SCAN+rVV10 is usually too narrow, so it needn't be nearer the real one than the gap without."], "caution": "The crystal's structure or ground state is in some doubt; see the notes after the results.", "structure": {"cell": {"a": 3.767, "c": 31.182}, "sites": [["Mg", "3a", 0, 0, 0], ["Hg", "3b", 0, 0, 0.5], ["Br", "6c", 0, 0, 0.3821]], "relaxed_in": "r²SCAN+rVV10", "starting_structure": "a calculated one from the Alexandria database"}, "values": {"electron_mass_mₑ": 0.32, "electron_masses_by_direction_mₑ": {"in the ab plane": 0.22, "along c": 2.9}, "electron_density_of_states_mass_mₑ": 1.2, "effective_density_of_conduction_states_at_300_K_per_cm3": 3.4e+19, "conduction_bottom_at": "zone-boundary point k = (0.5, 0, 0.5)", "distance_to_the_next_conduction_band_eV": 1.47, "hole_mass_mₑ": 0.86, "hole_masses_by_direction_mₑ": {"in the ab plane": 0.58, "along c": "over 50"}, "hole_density_of_states_mass_mₑ": 2.9, "effective_density_of_valence_states_at_300_K_per_cm3": 1.2e+20, "valence_top_at": "near k = (0.33, 0.33, 0)", "distance_to_the_next_valence_band_eV": 2.85}, "ground_state": {"method": "r²SCAN+rVV10", "program": "dft", "energy_above_hull_meV_per_atom": 104, "magnetic_order": "none"}, "notes_on_the_results": {"notes": ["Holes, whose edge lies at a point near k = (0.33, 0.33, 0): 0.58 mₑ in the ab plane and 560 along c, with a harmonic mean of 0.86. Their density-of-states mass, with all bands and valleys, is 2.89 mₑ. At the edge's own wavevector, the next band lies 3.03 eV lower. Among the states within 0.1 eV of the edge, that vertical distance falls to about 2.85 eV.", "The remaining notes are on the crystal's structure and ground state.", "The crystal's strongest bonds, judged by their lengths, formed layers before its relaxation, and now form a three-dimensional network."]}, "run_times": {"this_property": ["r²SCAN+rVV10 single point with band energies, 5 runs (4 atoms, 100 k-points): from 5 s (bands at 1 k-point) to 21 s (bands at 255 k-points) on 4 vCPUs (Intel Xeon), summing to 67 s.", "r²SCAN+rVV10 single point with band energies, 2 runs (4 atoms, 100 k-points, bands at 320 k-points): 6 to 9 s each on 16 vCPUs (Intel Xeon).", "BoltzTraP2, band interpolation and Boltzmann transport (4 atoms, 2 bands, 674 irreducible k-points): 23 s on 4 vCPUs (AMD EPYC).", "Together these used 10 vCPU-minutes."]}}